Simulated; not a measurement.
{"material": "amorphous SiO₂/largely crystalline HfO₂ with an oxide layer of 50% Ge and 50% La, at 3.6×10¹⁴ cations/cm²", "family": "thinner and thicker dipole layers between amorphous silica and largely crystalline hafnia", "design": {"dopant": "La", "codopant": "Ge", "share": 50, "cations": 4}, "added_cations_1e14_per_cm2": {"Ge": 1.81, "La": 1.81}, "method": "Learned potentials made this structure. NEP89 quenched the two films, and PET-MAD relaxed them, and then, with every mass set to 25 u, melted the middle of the stack at 5000 K, held it at 3200 K for 4.5 ps, cooled it to 1400 K in 9 ps and then to 100 K, and relaxed it. r²SCAN at 500 eV (PAW, Γ point, dipole correction) then relaxed it for up to 12 steps, towards 0.12 eV/Å. Atoms tagged 0 stayed where the potentials put them, and those tagged 2 moved as one body. The undoped stacks' and crystalline oxides' values were calculated beforehand in the DFT code, with the same PAW files. A threshold shift is the vacuum step of a blank, which is the same stack with a layer of HfO₂, less this stack's. The blank's layer has as many cations as this one. What HSE06 adds to the blank is taken from a blank with eight. No cell was tested for whether bonds still join the silica to the hafnia.", "check_against_measurements": "At this dose the method failed its check. With La, Al and Y, mean shifts from the blank were 0.165 V off, where predicting no shift gives 0.166, though the three came out in the measured order. From the stack with no layer, which wasn't the check's zero, they were 0.05 V off. The measured values were interpolated or scaled from other doses, and the other elements and quantities are unchecked at this one. No measured shift was compared for Ge. Measured with La alone, in other stacks: −55 mV for each 10¹⁴/cm² (Suarez-Segovia et al., IEEE Electron Device Letters), and −0.35 V from a cap of unknown dose (Sato et al., VLSI Symposium 2008).", "limits": "There is no silicon channel, gate metal or fixed charge, and the layer was put at the interface by hand. The potentials have no explicit long-range electrostatics. PET-MAD's energies favour large dipoles more than r²SCAN's do, so it probably exaggerates differences between layers. The slab's free faces can set its gap. The melt's height is fixed by an assumed volume for each oxide, which the added thickness mostly repeats.", "note": "This is one small glass. Its step scatters from glass to glass by 0.6 to 1.2 V, depending on the layer, so only the mean of many is a prediction. A state's shares are as the DFT code divides it among the atoms, and another division would give other shares.", "zero_of_the_shifts": "The blank only adds HfO₂ to HfO₂, which should shift nothing, yet its vacuum step lies 0.21 ± 0.05 V from that of the stack with no layer, for an unknown cause. So the zero of these shifts is unsure by about that much, and those from the blank were mostly more negative than the measured ones.", "threshold_shift_of_all_cells_V": {"mean": -0.225, "standard_error": 0.069, "cells": 127, "mean_from_the_stack_with_no_layer": -0.007}, "r2SCAN": {"vacuum_step_hafnia_less_silica_eV": -1.548, "slab_gap_eV": 3.469, "highest_filled_state_shares": {"O": 0.95, "Si": 0.04, "Hf": 0.0, "Ge": 0.0, "La": 0.02}, "lowest_empty_state_shares": {"O": 0.49, "Si": 0.01, "Hf": 0.38, "Ge": 0.11, "La": 0.01}, "threshold_shift_V": -0.32, "largest_force_left_eV_per_angstrom": 0.105, "dopants": {"Ge": {"effective_coordination_number": 3.97, "oxygen_bond_angstrom": 1.776, "share_of_its_oxygens_on_Si": 0.25, "share_of_its_oxygens_on_Hf": 0.75}, "La": {"effective_coordination_number": 4.91, "oxygen_bond_angstrom": 2.388, "share_of_its_oxygens_on_Si": 0.67, "share_of_its_oxygens_on_Hf": 0.44}}, "Si_O_Si_bridges": 40, "oxygens_on_one_Si": 16, "O_O_bonds": 0}, "structure_from_the_learned_potentials": {"cell_angstrom": [10.5, 10.5, 28.0], "elements": "O O O O Si O O Si Si Si O O Si O O O O Si Si O O O O O Si Si O Si O O O O O Si Si Si O Si Si Si Si O O O O O O Si O O O O O O O O O O Si Si Si O O Si O O Si O O O Si O O O Hf O O Hf O O O Hf O O Hf O Hf Hf O O O O Hf Hf Hf O O O Hf Hf O O O O O O O Hf Hf Hf Hf O O Hf Hf O O O O Hf O O Hf Hf O Hf O Hf O O O Hf O O O O O O Hf O O O O O O O Ge O Ge La O O O O La", "tags": "01001011111001110110111010011010100000000111001001101010000100000110111021211212122221222112111221122222221111111222111112112112121212122222121111111111111", "positions_angstrom": [[6.782, 2.084, 7.598], [9.769, 10.124, 12.661], [2.41, 1.189, 8.395], [6.141, 0.869, 5.358], [1.368, 6.548, 12.25], [6.708, 7.78, 6.626], [0.834, 2.539, 14.747], [9.513, 1.105, 12.048], [0.131, 5.147, 9.87], [6.059, 10.042, 16.118], [2.604, 3.434, 12.109], [4.824, 8.987, 5.479], [7.979, 6.825, 7.045], [4.733, 1.861, 11.99], [4.608, 6.175, 9.917], [1.167, 6.12, 10.694], [10.348, 5.186, 8.28], [2.632, 0.332, 9.752], [8.395, 7.112, 10.022], [9.706, 1.882, 8.0], [1.898, 1.269, 10.811], [4.805, 9.268, 15.47], [9.151, 5.661, 10.389], [5.014, 4.557, 7.795], [5.319, 0.586, 11.179], [10.426, 5.354, 6.664], [1.465, 5.712, 6.213], [1.369, 2.702, 11.343], [2.057, 9.338, 9.477], [2.702, 5.34, 8.49], [0.623, 3.65, 10.255], [10.083, 3.88, 6.108], [0.19, 2.204, 12.307], [9.359, 0.531, 8.835], [7.016, 2.098, 5.985], [4.957, 0.007, 6.086], [5.346, 5.989, 5.536], [6.513, 0.741, 8.455], [1.21, 9.049, 8.118], [5.143, 7.518, 6.146], [9.977, 2.309, 6.454], [7.009, 6.946, 10.814], [6.238, 9.41, 17.634], [0.493, 5.666, 13.303], [9.336, 6.486, 6.169], [7.905, 10.429, 8.473], [4.058, 10.394, 10.352], [2.366, 6.455, 7.363], [0.948, 1.643, 6.119], [5.937, 9.866, 11.954], [6.2, 1.199, 9.955], [7.331, 5.355, 7.234], [0.735, 8.041, 12.485], [8.602, 1.874, 5.645], [4.011, 3.511, 9.96], [1.222, 7.476, 7.909], [6.362, 3.542, 5.585], [3.753, 7.246, 7.009], [2.174, 0.802, 6.799], [1.966, 3.18, 15.709], [5.979, 4.816, 6.515], [10.334, 9.829, 8.394], [5.356, 10.391, 7.684], [4.13, 4.898, 9.111], [1.809, 9.721, 6.771], [1.076, 3.281, 17.06], [4.169, 3.333, 11.575], [3.577, 0.885, 5.979], [9.335, 0.934, 10.431], [5.182, 4.422, 12.131], [9.702, 8.549, 12.377], [8.545, 7.534, 8.364], [7.583, 5.523, 20.815], [7.294, 3.948, 17.204], [2.331, 6.642, 21.112], [2.205, 7.883, 18.228], [9.387, 4.009, 18.715], [9.333, 1.39, 21.113], [8.992, 1.496, 16.45], [7.581, 8.049, 20.623], [7.51, 9.644, 15.367], [4.081, 4.058, 22.212], [4.073, 2.802, 20.629], [5.831, 8.014, 22.575], [2.331, 1.393, 21.113], [8.717, 7.801, 13.553], [5.833, 6.64, 21.107], [4.08, 9.307, 22.21], [2.334, 5.208, 22.642], [0.374, 6.01, 17.324], [10.095, 7.926, 15.883], [0.578, 8.048, 20.626], [3.299, 8.638, 16.706], [8.908, 5.345, 17.294], [3.951, 1.712, 17.994], [5.834, 5.206, 22.636], [0.579, 2.799, 20.631], [4.266, 6.751, 16.657], [7.718, 2.573, 18.581], [5.832, 1.391, 21.112], [9.332, 2.763, 22.584], [2.329, 8.015, 22.581], [5.831, 10.455, 22.638], [2.332, 10.457, 22.64], [4.081, 0.276, 20.82], [7.581, 2.798, 20.628], [3.36, 2.394, 16.064], [3.922, 6.262, 14.536], [4.242, 5.6, 18.28], [1.03, 3.829, 18.874], [0.733, 6.131, 15.231], [5.493, 6.946, 13.553], [5.936, 1.684, 18.926], [0.581, 9.304, 22.211], [7.582, 9.303, 22.209], [9.332, 10.453, 22.64], [4.758, 3.843, 17.652], [8.945, 9.297, 18.095], [9.096, 6.848, 18.88], [7.323, 8.041, 18.475], [9.292, 1.335, 18.972], [7.582, 0.274, 20.822], [9.306, 2.657, 14.77], [5.814, 3.232, 15.842], [9.331, 8.012, 22.578], [0.265, 8.014, 18.067], [2.287, 2.081, 19.013], [7.583, 4.057, 22.208], [2.932, 6.583, 12.705], [9.331, 5.206, 22.638], [9.573, 4.729, 15.474], [0.582, 4.055, 22.215], [2.431, 5.219, 19.007], [5.83, 2.766, 22.58], [3.601, 10.371, 17.642], [0.582, 0.272, 20.82], [0.584, 5.521, 20.822], [2.33, 2.766, 22.585], [9.334, 6.64, 21.109], [4.073, 8.051, 20.626], [2.268, 7.525, 15.256], [4.081, 5.525, 20.821], [7.388, 3.468, 14.658], [2.29, 4.778, 15.294], [7.708, 7.054, 16.548], [0.736, 9.999, 17.385], [9.736, 0.325, 17.569], [4.988, 4.626, 14.796], [8.447, 8.182, 15.289], [4.873, 7.831, 11.36], [5.895, 1.186, 16.185], [9.212, 8.268, 10.862], [5.905, 6.605, 18.971], [8.505, 1.776, 13.128], [6.948, 5.284, 12.97]]}, "structure_after_r2SCAN": {"cell_angstrom": [10.5, 10.5, 28.0], "elements": "O O O O Si O O Si Si Si O O Si O O O O Si Si O O O O O Si Si O Si O O O O O Si Si Si O Si Si Si Si O O O O O O Si O O O O O O O O O O Si Si Si O O Si O O Si O O O Si O O O Hf O O Hf O O O Hf O O Hf O Hf Hf O O O O Hf Hf Hf O O O Hf Hf O O O O O O O Hf Hf Hf Hf O O Hf Hf O O O O Hf O O Hf Hf O Hf O Hf O O O Hf O O O O O O Hf O O O O O O O Ge O Ge La O O O O La", "tags": "01001011111001110110111010011010100000000111001001101010000100000110111021211212122221222112111221122222221111111222111112112112121212122222121111111111111", "positions_angstrom": [[6.782, 2.084, 7.598], [9.888, 10.153, 12.596], [2.41, 1.189, 8.395], [6.141, 0.869, 5.358], [1.485, 6.638, 12.067], [6.708, 7.78, 6.626], [1.159, 2.716, 14.488], [9.42, 1.084, 12.018], [0.122, 5.186, 9.859], [6.328, 10.252, 15.862], [2.55, 3.418, 12.105], [4.824, 8.987, 5.479], [7.979, 6.825, 7.045], [4.761, 1.954, 12.029], [4.662, 6.161, 9.894], [1.216, 6.19, 10.534], [10.348, 5.186, 8.28], [2.568, 0.379, 9.782], [8.438, 7.179, 9.98], [9.706, 1.882, 8.0], [1.711, 1.267, 10.809], [5.028, 9.527, 15.242], [9.165, 5.728, 10.416], [5.014, 4.557, 7.795], [5.321, 0.695, 11.186], [10.426, 5.354, 6.664], [1.465, 5.712, 6.213], [1.289, 2.728, 11.376], [2.076, 9.357, 9.472], [2.702, 5.34, 8.49], [0.557, 3.693, 10.303], [10.083, 3.88, 6.108], [0.04, 2.299, 12.349], [9.359, 0.531, 8.835], [7.016, 2.098, 5.985], [4.957, 0.007, 6.086], [5.346, 5.989, 5.536], [6.513, 0.741, 8.455], [1.21, 9.049, 8.118], [5.143, 7.518, 6.146], [9.977, 2.309, 6.454], [7.035, 7.065, 10.716], [6.538, 9.621, 17.377], [0.635, 5.726, 13.103], [9.336, 6.486, 6.169], [7.905, 10.429, 8.473], [3.996, 10.534, 10.422], [2.366, 6.455, 7.363], [0.948, 1.643, 6.119], [5.986, 9.964, 11.888], [6.163, 1.269, 9.921], [7.331, 5.355, 7.234], [0.843, 8.122, 12.316], [8.602, 1.874, 5.645], [4.014, 3.545, 10.006], [1.222, 7.476, 7.909], [6.362, 3.542, 5.585], [3.753, 7.246, 7.009], [2.174, 0.802, 6.799], [2.342, 3.387, 15.351], [5.979, 4.816, 6.515], [10.334, 9.829, 8.394], [5.356, 10.391, 7.684], [4.13, 4.898, 9.111], [1.809, 9.721, 6.771], [1.554, 3.55, 16.75], [4.134, 3.407, 11.631], [3.577, 0.885, 5.979], [9.307, 0.965, 10.41], [5.036, 4.518, 12.3], [9.808, 8.597, 12.235], [8.545, 7.534, 8.364], [7.878, 5.656, 20.478], [7.575, 4.087, 16.916], [2.626, 6.776, 20.775], [2.509, 8.082, 17.988], [9.683, 4.113, 18.385], [9.628, 1.524, 20.776], [9.36, 1.667, 16.117], [7.876, 8.183, 20.286], [7.758, 9.78, 15.107], [4.376, 4.192, 21.875], [4.368, 2.935, 20.292], [6.126, 8.148, 22.238], [2.626, 1.527, 20.776], [8.813, 7.806, 13.342], [6.128, 6.774, 20.77], [4.375, 9.441, 21.872], [2.629, 5.342, 22.304], [0.671, 6.15, 17.083], [10.287, 8.004, 15.605], [0.873, 8.182, 20.288], [3.448, 8.964, 16.429], [9.158, 5.479, 17.017], [4.267, 2.006, 17.71], [6.129, 5.34, 22.298], [0.874, 2.933, 20.293], [4.46, 7.072, 16.393], [8.03, 2.668, 18.226], [6.127, 1.524, 20.774], [9.627, 2.897, 22.246], [2.624, 8.149, 22.244], [6.126, 10.588, 22.301], [2.627, 10.59, 22.302], [4.376, 0.41, 20.482], [7.876, 2.932, 20.29], [3.777, 2.653, 15.667], [4.129, 6.503, 14.317], [4.502, 5.86, 17.956], [1.326, 4.027, 18.556], [0.981, 6.281, 15.0], [5.579, 7.234, 13.227], [6.226, 1.855, 18.624], [0.876, 9.438, 21.873], [7.877, 9.437, 21.871], [9.627, 10.587, 22.303], [5.03, 4.09, 17.378], [9.278, 9.436, 17.771], [9.372, 6.99, 18.581], [7.602, 8.22, 18.17], [9.612, 1.428, 18.625], [7.877, 0.408, 20.484], [9.599, 2.805, 14.4], [6.132, 3.471, 15.52], [9.626, 8.146, 22.241], [0.566, 8.134, 17.817], [2.571, 2.272, 18.701], [7.878, 4.19, 21.871], [3.043, 6.745, 12.476], [9.625, 5.34, 22.3], [9.876, 4.837, 15.272], [0.877, 4.189, 21.877], [2.714, 5.431, 18.738], [6.125, 2.9, 22.242], [3.875, 10.669, 17.36], [0.877, 0.406, 20.483], [0.878, 5.654, 20.484], [2.625, 2.899, 22.248], [9.628, 6.773, 20.771], [4.368, 8.184, 20.288], [2.448, 7.743, 14.999], [4.376, 5.658, 20.483], [7.703, 3.736, 14.305], [2.63, 4.988, 14.921], [7.9, 7.172, 16.295], [1.067, 10.072, 16.972], [10.08, 0.445, 17.198], [5.484, 5.119, 14.783], [8.63, 8.283, 15.058], [4.851, 8.014, 11.138], [6.264, 1.401, 15.933], [9.287, 8.354, 10.733], [6.204, 6.773, 18.648], [8.414, 1.678, 13.103], [7.011, 5.518, 12.716]]}, "run_times": ["melt and quench of 2 cells with the learned potential PET-MAD, 64 runs (155 atoms): 2,180 to 5,433 s each on 4 vCPUs (AMD EPYC, Intel Xeon).", "r²SCAN relaxation, 128 runs (155 atoms): 104 to 811 s each on 16 vCPUs (AMD EPYC, Intel Xeon).", "HSE06 single point, 4 runs (155 atoms): 494 to 588 s each on 16 vCPUs (AMD EPYC)."]}